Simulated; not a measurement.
{"formula": "Cs2Ag2TiS4", "space_group": "P4_2/mcm", "property": "lattice thermal conductivity", "of": {"temperature_K": 300}, "method": {"name": "the phonons' Boltzmann equation with three-phonon, four-phonon and isotope scattering, and wave-like tunnelling between branches, on forces from r²SCAN+rVV10", "program": "The DFT code, phono3py 4.13 and FourPhonon 1.3, with our own scripts for the force constants", "known_error": "In our test of r²SCAN near 300 K on 44 crystals that are bonded in three dimensions, it lay typically 13% above single crystals' measured values and 50% above polycrystals', and one in ten was off by a factor of 2."}, "notes": ["The conductivity is a mean over directions, for the perfect lattice as it is at 0 K, whether or not that survives to this temperature.", "The force constants were fitted to the forces in 66 randomly displaced supercells, with Born charges found by perturbation theory with r²SCAN.", "The strongest bonds set the cubic forces' share, which says little of a loosely held atom.", "The carriers' medians are weighted by the heat that each mode carries, and that of the free path needn't be the product of the other two. These medians follow whichever modes still carry the heat, so more scattering can raise them.", "Branches are counted from the lowest at each wavevector.", "The phonons' mesh has 405 wavevectors, and a listed mode's share of the heat is that of all its equivalent wavevectors together. The modes nearest Γ also stand for the longer waves that the mesh misses, so their shares, and those of the lowest frequencies, depend on the mesh.", "Tunnelling between branches is in the conductivity, and is left out of the shares of the heat and of the medians.", "Wavevectors q are in the reciprocal axes of the conventional cell.", "The remaining notes are on the crystal's structure and ground state.", "r²SCAN+rVV10 puts Cu's and Ag's filled d levels too high, so such a compound's gap is typically 0.6 to 1.1 eV too narrow, and can close."], "caution": "Some of these results are doubtful; see the notes after them.", "values": {"conductivity_W_per_m_K": 0.96, "conductivity_by_axis_W_per_m_K": {"a": 1.1, "b": 1.1, "c": 0.72}, "isotopically_pure_conductivity_W_per_m_K": 0.96, "conductivity_in_100_nm_grains_W_per_m_K": 0.75, "conductivity_by_axis_within_one_100_nm_grain_W_per_m_K": {"a": 0.87, "b": 0.87, "c": 0.51}, "frequency_below_which_heat_is_carried_in_100_nm_grains_cm-1": {"50%": 33, "90%": 83}, "percent_of_heat_by_the_lowest_three_branches_in_100_nm_grains": 56, "lattice_thermal_diffusivity_mm2_per_s": 0.68, "isochoric_heat_capacity_MJ_per_m3_K": 1.41, "heat_carriers": {"median_free_path_nm": 19, "median_speed_km_per_s": 1.6, "median_lifetime_ps": 13, "percent_of_heat_capacity_that_carries_half_the_heat": 0.9}, "frequency_below_which_heat_is_carried_cm-1": {"50%": 29, "90%": 76}, "percent_of_heat_by_frequency_cm-1": {"0 to 20": 20, "20 to 30": 32, "30 to 40": 21, "40 to 50": 7, "50 to 60": 4, "60 to 70": 3, "70 to 80": 5, "80 to 90": 2, "90 to 100": 3, "over 100": 3}, "percent_of_heat_by_branch": {"1": 18, "2": 23, "3": 23, "4": 6, "5": 6, "6": 2, "7 to 54": 22}, "modes_that_carry_the_most_heat": [{"branch": 3, "at": "q = (1/9, 0, 0)", "equivalent_wavevectors": 4, "frequency_cm-1": 22, "speed_km_per_s": 3.4, "lifetime_ps": 26, "percent_of_heat": 5.9}, {"branch": 3, "at": "q = (0, 0, 1/5)", "equivalent_wavevectors": 2, "frequency_cm-1": 15, "speed_km_per_s": 3.0, "lifetime_ps": 64, "percent_of_heat": 4.2}, {"branch": 2, "at": "q = (1/9, 0, 0)", "equivalent_wavevectors": 4, "frequency_cm-1": 11, "speed_km_per_s": 1.8, "lifetime_ps": 66, "percent_of_heat": 4.1}, {"branch": 2, "at": "q = (1/9, 0, 1/5)", "equivalent_wavevectors": 8, "frequency_cm-1": 14, "speed_km_per_s": 1.7, "lifetime_ps": 40, "percent_of_heat": 3.7}, {"branch": 3, "at": "q = (1/9, 0, 1/5)", "equivalent_wavevectors": 8, "frequency_cm-1": 26, "speed_km_per_s": 3.0, "lifetime_ps": 14, "percent_of_heat": 3.6}, {"branch": 3, "at": "q = (1/9, 1/9, 0)", "equivalent_wavevectors": 4, "frequency_cm-1": 30, "speed_km_per_s": 3.1, "lifetime_ps": 21, "percent_of_heat": 3.3}, {"branch": 1, "at": "q = (1/9, 1/9, 2/5)", "equivalent_wavevectors": 8, "frequency_cm-1": 23, "speed_km_per_s": 1.5, "lifetime_ps": 38, "percent_of_heat": 2.1}, {"branch": 1, "at": "q = (1/9, 0, 1/5)", "equivalent_wavevectors": 8, "frequency_cm-1": 14, "speed_km_per_s": 1.8, "lifetime_ps": 21, "percent_of_heat": 2.1}], "heat_capacity_weighted_anharmonic_linewidth_percent_of_frequency": 3.9, "cubic_forces_at_classical_thermal_displacements_percent_of_harmonic": 21, "four_phonon_percent_of_heat_carrying_phonons_scattering": 15, "tunnelling_percent_of_conductivity": 10}, "structure": {"cell": {"a": 6.005, "c": 13.597}, "sites": [["Cs", "4i", 0.2714, 0.2714, 0], ["Ag", "4e", 0, 0.5, 0.25], ["Ti", "2b", 0, 0, 0.25], ["S", "8o", 0.2158, 0.2158, 0.3513]], "relaxed_in": "r²SCAN+rVV10", "starting_structure": "a measured one from the Crystallography Open Database"}, "ground_state": {"method": "r²SCAN+rVV10", "program": "dft", "energy_above_hull_meV_per_atom": 0, "magnetic_order": "none"}, "notes_on_the_results": {"notes": ["The conductivity would be 18% higher without four-phonon scattering, and 1% lower in the relaxation-time approximation.", "Our own correction for the longest sound waves, which phono3py's mesh samples poorly, gives 12% of the conductivity.", "The grains' walls are taken to scatter every phonon. The conductivity in grains includes 0.10 W/(m K) of tunnelling, which was calculated again with the walls' scattering added to the modes' widths. The values by axis within one grain include tunnelling.", "Tunnelling isn't calculated again for the mean values without four-phonon scattering and with one isotope of each element, but is held at 0.10 W/(m K).", "By the fitted force constants, the lowest optical mode at Γ is 31 cm⁻¹, moving the atoms mostly perpendicular to c, with 63% of its kinetic energy on Ag, 16% on Cs and 16% on S; and the lowest mode of the waves that double the cell, at Z, is 20 cm⁻¹, moving the atoms mostly perpendicular to c, with 37% of its kinetic energy on Ag, 37% on Cs and 19% on S. Under 40 cm⁻¹ the fit can be off by tens of cm⁻¹, and can hide a weak instability. A mode can be low because its atoms are heavy, so these shares needn't show which atom is held most loosely.", "A separate calculation of its harmonic spectrum, by frozen waves, found no imaginary mode at its own wavevectors."]}, "run_times": {"this_property": ["Drawing of randomly displaced supercells: 1 s on 4 vCPUs (AMD EPYC).", "r²SCAN+rVV10 single point, 70 runs: from 8 s (54 atoms, 6 k-points) to 1.7 min (90 atoms, 8 k-points) on 16 vCPUs (AMD EPYC), summing to 26 min.", "r²SCAN DFPT permittivity and Born charges with their ground state (18 atoms, 32 k-points, further k-points of its own for the field's response): 26 s on 16 vCPUs (AMD EPYC).", "phono3py and FourPhonon, phonon Boltzmann transport with three-phonon scattering and randomly sampled four-phonon processes, after a fit of force constants to given forces (18 atoms, 405 three-phonon q-points): 1.9 min on 16 vCPUs (AMD EPYC).", "Together these used 7.4 vCPU-hours."]}}